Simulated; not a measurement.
{"formula": "Be4Te3Se", "space_group": "P-4m2", "property": "point defect", "of": {"defect": "Sb on Te's site", "site": ["Te", "1a", 0, 0, 0]}, "method": {"name": "HSE06 supercell at one k-point, with the atoms held where r²SCAN left them after a search in PBEsol, and corrected for its size", "program": "VASP 6.6.1, with our DFT code for the band gap and the permittivities, and pydefect 0.10.1 for the correction"}, "notes": ["Only the nearest neighbours are listed, so longer bonds may be left out.", "The remaining notes are on the crystal's structure and ground state.", "The gap in r²SCAN is typically 20 to 30% too narrow, by our tests.", "With spin–orbit coupling a gap in r²SCAN is usually too narrow, so it needn't be nearer the real one than the gap without."], "caution": "Some of these results are doubtful; see the notes after them.", "structure": {"cell": {"a": 3.92, "c": 11.049}, "sites": [["Be", "2g", 0, 0.5, 0.13], ["Be", "2g", 0, 0.5, 0.6103], ["Te", "1a", 0, 0, 0], ["Te", "2f", 0.5, 0.5, 0.2595], ["Se", "1d", 0, 0, 0.5]], "relaxed_in": "r²SCAN", "starting_structure": "a calculated one, made by putting other elements into a structure from the Materials Project or the Crystallography Open Database and relaxing it with the learned potential PET-OMat"}, "values": {"host_band_gap_eV": 2.63, "stable_charges": [0, -1], "transition_levels": [{"charges": "0/-1", "above_valence_band_eV": null, "below_conduction_band_eV": null}]}, "ground_state": {"method": "r²SCAN", "program": "our DFT code", "energy_above_hull_meV_per_atom": 28, "magnetic_order": "none"}, "notes_on_the_results": {"notes": ["Charges from +1 to −1 were calculated, in a supercell of 64 atoms whose images lie 11.1 Å apart. There, at one mean-value k-point, away from Γ, VASP relaxed eight defect structures with PBEsol, and then, with r²SCAN, the best at each charge that the defect held. A relaxation stops, often at its first step in the second functional, once it is predicted to gain under 4 meV more in the first or 8 meV in the second, and that gain is counted. One that runs out of steps may have up to 50 meV left. The size correction (after Kumagai and Oba) uses a static permittivity of 8.1 to 8.2 by axis. Of two sites it is on the one that is lowest at a charge of −1, by 0.03 eV in PBEsol. Its other charges were started only there, and on another site its levels may differ.", "VASP then ran HSE06 on three of the defect's structures and on the perfect cell, with the atoms held. Those are the states that were stable in r²SCAN or might become so, and the hybrid hasn't tested any other charge. The valence-band top is the perfect cell's highest level, moved by r²SCAN's step from its k-point to the true top, and the gap of 2.6 eV is HSE06's by our DFT code. These values leave out spin–orbit coupling, which narrows the ground state's gap by 0.28 eV.", "A carrier is widely spread in the hybrid. In so small a cell its exchange with itself and the size correction then make its level too deep, so that isn't settled. In our tests such acceptors came out 0.15 to 0.35 eV deeper than measured.", "A charge of +1 isn't counted, since its last carriers are probably the band's own, which only so small a cell holds near the defect.", "As the Fermi level rises through the gap, the defect's charge seems to go from +1 to 0, then −1. (+1/0) isn't settled, and came out 0.06 eV above the valence-band top and 2.57 eV below the conduction-band bottom. (0/−1) isn't settled, and came out 0.61 eV above the valence-band top and 2.02 eV below the conduction-band bottom.", "Counting from the valence-band top, the study from r²SCAN's energies, in the same gap, has (0/−1) at 0.47 eV.", "At a charge of −1, it has 4 Be at 2.38 Å, where Te had 4 Be at 2.43 Å. At a charge of 0, with one unpaired electron, it has 4 Be at 2.38 to 2.47 Å, where Te had 4 Be at 2.43 Å. At a charge of +1, it has 4 Be at 2.38 to 2.55 Å, where Te had 4 Be at 2.43 Å.", "At a charge of +1 a carrier has a wide orbital, which in so small a cell gains up to 0.10 eV too much by exchange with itself, so it may be bound that much less.", "HSE06 often makes so wide a gap too narrow, by a few tenths of an eV or, in the widest, by over 2 eV, so levels may lie further from one edge or both than is given, and one just inside the true gap may be missed."], "on_the_method": {"known_error": "Only two deep acceptors' levels were checked, which were 0.06 and 0.13 eV deeper than measured."}}, "run_times": {"this_property": ["Our DFT code, r²SCAN single point (8 atoms, 50 k-points): 6 s on 4 vCPUs (AMD EPYC).", "Our DFT code, HSE06 single point with band energies (8 atoms, 50 k-points, bands at 3 k-points): 40 s on 16 vCPUs (AMD EPYC).", "Our DFT code, r²SCAN single point with band energies (8 atoms, 128 k-points, bands at 4 k-points): 10 s on 4 vCPUs (AMD EPYC).", "Our DFT code, r²SCAN DFPT Γ-point phonons, permittivity and Born charges with their ground state (8 atoms, 100 k-points, further k-points of its own for the field's response): 30 s on 16 vCPUs (AMD EPYC).", "pydefect, finite-size charge corrections, 12 runs: 2 to 3 s each on 4 vCPUs (AMD EPYC), summing to 34 s.", "Its runs, timed or not, include those on the perfect crystal, and the semilocal search for the defect's structures."]}}